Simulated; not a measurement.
{"formula": "Lu2Se3", "space_group": "Fddd", "property": "band gap", "method": {"name": "HSE06, without phonons or spin–orbit coupling, but for the values that name the coupling", "program": "dft", "known_error": "In our tests on 150 semiconductors to which it gave 1 to 4 eV, HSE06 missed the measured gap by 0.3 eV on average, and was up to about 1 eV too narrow in ionic ones."}, "notes": ["The change that spin–orbit coupling makes to the gap is from HSE06 made self-consistent with it.", "In our tests on 16 gaps under 4 eV, HSE06 with the coupling was 0.2 eV narrower than measured on average, and it can be 1 eV narrower in an ionic crystal.", "Coordinates of k are in the reciprocal axes of the conventional cell."], "caution": "The crystal's structure or ground state is in some doubt; see the notes after the results.", "values": {"band_gap_eV": 1.97, "gap_type": "indirect, but nearly direct", "valence_top_at": "Γ", "conduction_bottom_at": "zone-boundary point k = (0, 1, 0)", "least_direct_gap_eV": 1.98, "least_direct_gap_at": "Γ", "band_gap_with_spin_orbit_eV": 1.79, "least_direct_gap_with_spin_orbit_eV": 1.81}, "structure": {"origin_choice": 2, "cell": {"a": 7.962, "b": 11.194, "c": 23.798}, "sites": [["Lu", "16g", 0.125, 0.125, 0.0413], ["Lu", "16g", 0.125, 0.125, 0.3771], ["Se", "16e", 0.3709, 0.125, 0.125], ["Se", "32h", 0.1198, 0.3734, 0.2068]], "relaxed_in": "r²SCAN+rVV10", "starting_structure": "a calculated one from the Materials Project"}, "ground_state": {"method": "r²SCAN+rVV10", "program": "dft", "energy_above_hull_meV_per_atom": 0, "band_gap_eV": 1.51, "magnetic_order": "none"}, "notes_on_the_results": {"notes": ["The remaining notes are on the crystal's structure and ground state.", "Learned potentials relaxed some other structures of this formula and put them higher, and DFT didn't calculate them, so one may still be lower."]}, "run_times": {"this_property": ["HSE06 single point with band energies (20 atoms, 25 k-points, bands at 5 k-points): 28 s on 32 vCPUs (AMD EPYC).", "HSE06 single point with band energies (20 atoms, 9 k-points, bands at 5 k-points): 40 s on 16 vCPUs (AMD EPYC).", "r²SCAN+SOC single point with band energies (20 atoms, 15 k-points, with a search for the band edges over many further k-points): 41 s on 16 vCPUs (AMD EPYC).", "HSE06+SOC single point with band energies (20 atoms, 9 k-points, bands at 1 k-point): 1.7 min on 32 vCPUs (AMD EPYC).", "r²SCAN single point (20 atoms, 25 k-points): 18 s on 4 vCPUs (AMD EPYC).", "r²SCAN single point (20 atoms, 96 k-points): 17 s on 16 vCPUs (AMD EPYC).", "r²SCAN single point with band energies (20 atoms, 25 k-points, bands at 27 k-points): 16 s on 16 vCPUs (AMD EPYC).", "r²SCAN single point with band energies (20 atoms, 25 k-points, bands at 15 k-points): 35 s on 4 vCPUs (AMD EPYC).", "Together these used 1.7 vCPU-hours."]}}